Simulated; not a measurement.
{"formula": "HfAuGa", "space_group": "F-43m", "property": "band gap under pressure", "method": {"name": "r²SCAN, from cells of slightly less and more volume with the shape and atoms relaxed, at 0 K", "program": "dft", "known_error": "In our tests of r²SCAN on nine mostly stiff crystals without moments, the gap's dE/d ln V was on average 1.0 eV from the measured one and its dE/dP 7 meV per GPa, though a soft crystal's error per GPa can be many times that."}, "notes": ["The slopes leave out spin–orbit coupling, which can change them.", "The remaining notes are on the crystal's structure and ground state.", "In an intermetallic compound, boride, carbide or silicide of a transition metal, the gap in r²SCAN can be too wide as well as too narrow.", "With spin–orbit coupling a gap in r²SCAN is usually too narrow, so it needn't be nearer the real one than the gap without."], "caution": "Some of these results are doubtful; see the notes after them.", "structure": {"cell": {"a": 6.225}, "sites": [["Hf", "4a", 0, 0, 0], ["Au", "4c", 0.25, 0.25, 0.25], ["Ga", "4b", 0.5, 0.5, 0.5]], "relaxed_in": "r²SCAN", "starting_structure": "a calculated one from the Alexandria database"}, "values": {"gap_slope_with_pressure_meV_per_GPa": 7.6, "gap_slope_with_log_volume_eV": -1.04, "least_direct_gap_slope_with_log_volume_eV": -0.65, "hydrostatic_bulk_modulus_GPa": 137}, "ground_state": {"method": "r²SCAN", "program": "dft", "energy_above_hull_meV_per_atom": 15, "band_gap_eV": 0.71, "band_gap_with_spin_orbit_eV": 0.6, "magnetic_order": "none"}, "notes_on_the_results": {"notes": ["With 2% less and more volume (steps of 0.02 in ln V), and the shape and atoms relaxed, the pressure changes by +2.86 and −2.61 GPa, which is a bulk modulus of 137 GPa.", "The r²SCAN gap changes by +21 meV when squeezed and by −21 meV when stretched, so dE/d ln V is −1.04 eV and dE/dP is 7.6 meV per GPa.", "The least direct gap changes by +12 meV when squeezed and by −14 meV when stretched, so its dE/d ln V is −0.65 eV and its dE/dP is 4.8 meV per GPa.", "A slope of under 1 eV in the volume is within the method's error, so even its sign is unsure.", "The remaining notes are on the crystal's structure and ground state.", "The crystal lies 15 meV per atom above another structure of this formula, one from our own calculations in space group P6_3mc."]}, "run_times": {"this_property": ["r²SCAN relaxation in a fixed cell, 3 runs (3 atoms, 9×9×9 k-mesh, 1 step): 5 to 8 s each on 4 vCPUs (AMD EPYC), summing to 21 s.", "r²SCAN single point with band energies, 3 runs (3 atoms, 7×7×7 k-mesh, bands at 33 k-points): 6 s each on 4 vCPUs (AMD EPYC), summing to 18 s.", "Together these used 2.6 vCPU-minutes."]}}